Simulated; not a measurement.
{"material": "Hf0.5Zr0.5O2 with Sn on 6.25% of the cation sites, as a (001) film at -2% biaxial strain", "series": ["Hf0.5Zr0.5O2 with 2 X on cation sites, in a cell of 32 formula units, as a (001) film at -2% strain: the element X changes", "Hf0.5Zr0.5O2 with 2 Sn on cation sites, in a cell of 32 formula units, as a (001) film: the strain changes", "Fluorite oxides with 2 Sn on cation sites, in a cell of 32 formula units, as a (001) film at -2% strain: the host changes"], "method": "Plane-wave PAW DFT in our DFT code, with static nuclei, in a neutral periodic cell of 32 formula units, Hf15Zr15Sn2O64. Structures were searched with the learned potential PET-MAD, which also proposed the steps, and relaxed on r²SCAN+rVV10's forces at the k-point (¼, ¼, ¼). Values in r²SCAN, PBEsol and LDA are each relaxed again in that functional, on its own lattice, and HSE06's are single points on the r²SCAN+rVV10 structures. Energies, gaps and charges are taken on four k-points that include Γ, after a search for lower electronic states, which also tries spin in the main method, and in the others if the gap is narrow. A gap is between the last filled and the first empty level there, a defect's included. The smooth cutoff is centred at 570 eV, or 510 eV in HSE06. The film is a bulk cell with no surfaces, whose plane is held at this strain from the same composition's stress-free polar phase (positive is tensile). It can stretch and shear out of that plane. The polar phase's long axis is a, its polar and spacer layers alternate along b, and its polar axis is c. Space groups are those of the pure oxides. Each phase was tested for a plateau by relaxing its atoms further, towards 0.001 eV/Å, and then its cell if they moved, and any fall of over 0.5 meV per formula unit was kept. The cations are in one fixed quasi-random arrangement. Coordinations are Hoppe's effective ones, with their weighted bond lengths. The search for the tetragonal phase leans against forms in which Hf and Zr lose their eighth bond, and of two searches for a sevenfold phase, one that keeps it whole is preferred to one that half collapses. Each rival phase is clamped to the same plane, in the lowest of the orientations that fit it best. The polar phase has the film's named orientation, and is listed again in its own lowest one, which is the fair match for its rivals. Lattices are in the first one's axes. The orientations that are tried follow the pure phase's shape and symmetry, so with dopants or vacancies an untried one can lie lower. The other methods keep the main one's orientations, which needn't be their lowest, as the functionals differ in how far they favour a denser one. A phase that wasn't found may last in an orientation that fits less well. Two cells' levels are lined up by the mean electrostatic potential at their O atoms. There is no vibrational, surface or interface energy.", "known_errors": ["The checks against measurements give mean differences, for r²SCAN+rVV10 unless another method is named. Our marks were set beforehand. A value's is in brackets, and changes between compositions or stresses have to be within 50% of their size, with 80% going the right way.", "The polar phase's lattice constants, against measured ones of HfO2 with Ce, Y or Zr and of ZrO2: 0.6% off on 16 values (mark 1%). This met our marks.", "The HSE06 gap, against a film of Hf0.5Zr0.5O2: 6% too high on 1 value (mark 10%). This met our marks.", "The tetragonal phase's energy over the monoclinic's at 0 K, against the heats of that change in hot HfO2 and ZrO2: 28% too high on 2 values (mark 30%); the change is 98% off. This missed our marks.", "Whether the dopants with which one lab found a high remanent polarisation (Y, La, Sr, Ba, Nd, Sm and Er) favour polar over monoclinic HfO2, at 6.25%, more than those with a low one (Al, Ga, In, Mg, Co and Ni): 42 of 42 pairs go the right way. This met our marks. The order within either group wasn't tested.", "Which way HfO2's phases move with more Y, Sr, Ba, Mg or Ce, against experiment: 5 of 6 go the right way. This met our marks. The wrong one is Mg's.", "Other dopants weren't checked, nor the effects of vacancies or strain.", "VASP's r²SCAN+rVV10 differs by 6% on 23 energies (of 36 meV per formula unit on average).", "In undoped crystals, on 33 energies (of 47 meV per formula unit on average), the differences from the RPA are 6% for r²SCAN+rVV10, 33% for r²SCAN, 13% for PBEsol, 35% for LDA and 50% for HSE06.", "A doped cell's stress-free phases are searched twice, the second time harder. So a lower form may remain.", "Another quasi-random arrangement of the dopants changed 84 energies between phases by 24% on average, and 28 meV per formula unit at most."], "doubts": ["Some of these results are doubtful; see the notes after them."], "energy_over_the_polar_phase_meV_per_formula_unit": {"monoclinic (P2₁/c)": {"r²SCAN+rVV10": -28.0, "r²SCAN": -43.5, "PBEsol": -43.1, "LDA": -30.7, "HSE06": -51.0, "methods_agree_on_the_sign": "yes"}, "antipolar orthorhombic (Pbca)": {"r²SCAN+rVV10": -42.6, "r²SCAN": -34.8, "PBEsol": -39.0, "LDA": -43.9, "HSE06": -39.3, "methods_agree_on_the_sign": "yes"}, "tetragonal (P4₂/nmc)": {"r²SCAN+rVV10": 43.9, "r²SCAN": 42.6, "PBEsol": 39.9, "LDA": 29.4, "HSE06": 36.2, "methods_agree_on_the_sign": "yes"}, "non-polar orthorhombic (Pbcn)": {"r²SCAN+rVV10": 25.9, "r²SCAN": -13.3, "PBEsol": 27.6, "LDA": 81.3, "HSE06": -44.5, "methods_agree_on_the_sign": "no"}, "best-oriented polar": {"r²SCAN+rVV10": -21.9, "r²SCAN": -19.3, "PBEsol": -21.2, "LDA": -23.3, "HSE06": -26.5, "methods_agree_on_the_sign": "yes"}}, "lowest_of_these": {"r²SCAN+rVV10": "antipolar", "r²SCAN": "monoclinic", "PBEsol": "monoclinic", "LDA": "antipolar", "HSE06": "monoclinic"}, "changes": {"from": "Hf0.5Zr0.5O2 with Sn on 6.25% of the cation sites, as a (001) film at 0% biaxial strain", "the monoclinic (P2₁/c) phase's energy over that of the polar phase in the film's named orientation, in meV per formula unit": {"r²SCAN+rVV10": 0.7, "r²SCAN": -2.3, "PBEsol": 1.4, "LDA": 3.3, "HSE06": -1.7, "methods_agree_on_the_sign": "no"}, "the antipolar orthorhombic (Pbca) phase's energy over that of the polar phase in the film's named orientation, in meV per formula unit": {"r²SCAN+rVV10": -28.5, "r²SCAN": -26.3, "PBEsol": -27.6, "LDA": -29.5, "HSE06": -33.7, "methods_agree_on_the_sign": "yes"}, "the tetragonal (P4₂/nmc) phase's energy over that of the polar phase in the film's named orientation, in meV per formula unit": {"r²SCAN+rVV10": -9.3, "r²SCAN": -9.6, "PBEsol": -10.5, "LDA": -14.9, "HSE06": -13.7, "methods_agree_on_the_sign": "yes"}, "the non-polar orthorhombic (Pbcn) phase's energy over that of the polar phase in the film's named orientation, in meV per formula unit": {"r²SCAN+rVV10": -53.1, "r²SCAN": -55.0, "PBEsol": -50.0, "LDA": -48.7, "HSE06": -54.7, "methods_agree_on_the_sign": "yes"}, "the best-oriented polar phase's energy over that of the polar phase in the film's named orientation, in meV per formula unit": {"r²SCAN+rVV10": -21.9, "r²SCAN": -19.3, "PBEsol": -21.2, "LDA": -23.3, "HSE06": -26.5, "methods_agree_on_the_sign": "yes"}, "the polar phase's gap, in eV": {"r²SCAN+rVV10": 0.11, "r²SCAN": 0.09, "PBEsol": 0.1, "LDA": 0.1, "HSE06": 0.12, "methods_agree_on_the_sign": "yes"}, "the polar phase's last filled and first empty levels, in eV": {"HSE06": [0.01, 0.13]}}, "phases": {"polar orthorhombic (Pca2₁)": {"search": "PET-MAD relaxed 17 starts, of which 17 kept this phase, and r²SCAN+rVV10 refined 1.", "r²SCAN+rVV10": {"a_b_c_A": [5.15, 4.936, 5.13], "angles_deg": [90.1, 90.0, 90.0], "volume_per_cation_site_A3": 32.6, "by_element": {"Sn": {"coordination": 6.7, "bond_A": 2.107, "bader_charge_e": 2.62}, "Hf": {"coordination": 6.8, "bond_A": 2.117, "bader_charge_e": 2.73}, "Zr": {"coordination": 6.8, "bond_A": 2.13, "bader_charge_e": 2.69}, "O": {"coordination": 3.4, "bond_A": 2.12, "bader_charge_e": -1.35}}, "mean_anion_shifts_from_fluorite_A": {"tetragonal_along_a": 0.343, "polar_along_c": 0.299, "antipolar_along_c": 0.304}, "mean_stress_in_the_plane_GPa": -10.0, "rms_shift_from_the_pure_phase_A": 0.05}, "r²SCAN": {"a_b_c_A": [5.17, 4.946, 5.142], "angles_deg": [90.1, 90.0, 90.0]}, "PBEsol": {"a_b_c_A": [5.143, 4.932, 5.127], "angles_deg": [90.1, 90.0, 90.0]}, "LDA": {"a_b_c_A": [5.097, 4.896, 5.088], "angles_deg": [90.1, 90.0, 90.0]}, "gap_eV": {"r²SCAN+rVV10": 4.42, "r²SCAN": 4.39, "PBEsol": 3.75, "LDA": 3.8, "HSE06": 5.54}}, "monoclinic (P2₁/c)": {"search": "PET-MAD relaxed 20 starts, of which 20 kept this phase, and r²SCAN+rVV10 refined 4.", "r²SCAN+rVV10": {"a_b_c_A": [5.15, 4.936, 5.348], "angles_deg": [97.8, 90.0, 90.0], "volume_per_cation_site_A3": 33.67, "by_element": {"Sn": {"coordination": 6.4, "bond_A": 2.091, "bader_charge_e": 2.62}, "Hf": {"coordination": 6.7, "bond_A": 2.11, "bader_charge_e": 2.71}, "Zr": {"coordination": 6.6, "bond_A": 2.121, "bader_charge_e": 2.68}, "O": {"coordination": 3.4, "bond_A": 2.114, "bader_charge_e": -1.35}}, "mean_stress_in_the_plane_GPa": -9.3}, "r²SCAN": {"a_b_c_A": [5.17, 4.946, 5.38], "angles_deg": [97.9, 90.0, 90.0]}, "PBEsol": {"a_b_c_A": [5.143, 4.932, 5.361], "angles_deg": [98.1, 90.0, 90.0]}, "LDA": {"a_b_c_A": [5.097, 4.896, 5.31], "angles_deg": [98.1, 90.0, 90.0]}, "gap_eV": {"r²SCAN+rVV10": 4.29, "r²SCAN": 4.26, "PBEsol": 3.63, "LDA": 3.65, "HSE06": 5.38}, "last_filled_and_first_empty_levels'_shifts_from_the_polar_phase_eV": {"HSE06": [-0.08, -0.23]}}, "antipolar orthorhombic (Pbca)": {"search": "PET-MAD relaxed 18 starts, of which 18 kept this phase, and r²SCAN+rVV10 refined 1.", "r²SCAN+rVV10": {"a_b_c_A": [5.15, 4.936, 5.24], "volume_per_cation_site_A3": 33.3, "by_element": {"Sn": {"coordination": 6.8, "bond_A": 2.131, "bader_charge_e": 2.6}, "Hf": {"coordination": 6.8, "bond_A": 2.137, "bader_charge_e": 2.73}, "Zr": {"coordination": 6.8, "bond_A": 2.149, "bader_charge_e": 2.69}, "O": {"coordination": 3.4, "bond_A": 2.139, "bader_charge_e": -1.35}}, "mean_stress_in_the_plane_GPa": 0.7}, "r²SCAN": {"a_b_c_A": [5.17, 4.946, 5.249]}, "PBEsol": {"a_b_c_A": [5.143, 4.932, 5.236]}, "LDA": {"a_b_c_A": [5.097, 4.896, 5.196]}, "gap_eV": {"r²SCAN+rVV10": 4.33, "r²SCAN": 4.31, "PBEsol": 3.7, "LDA": 3.75, "HSE06": 5.45}, "last_filled_and_first_empty_levels'_shifts_from_the_polar_phase_eV": {"HSE06": [-0.12, -0.21]}}, "tetragonal (P4₂/nmc)": {"search": "PET-MAD relaxed 18 starts, of which 17 kept this phase, and r²SCAN+rVV10 refined 4.", "r²SCAN+rVV10": {"a_b_c_A": [5.15, 4.936, 5.246], "angles_deg": [90.4, 91.1, 90.0], "volume_per_cation_site_A3": 33.33, "by_element": {"Sn": {"coordination": 5.6, "bond_A": 2.049, "bader_charge_e": 2.6}, "Hf": {"coordination": 6.1, "bond_A": 2.109, "bader_charge_e": 2.73}, "Zr": {"coordination": 6.7, "bond_A": 2.148, "bader_charge_e": 2.7}, "O": {"coordination": 3.2, "bond_A": 2.123, "bader_charge_e": -1.35}}, "mean_stress_in_the_plane_GPa": -3.7, "rms_shift_from_the_pure_phase_A": 0.19, "share_of_Hf_and_Zr_with_eight_bonds_of_those_that_vacancies_allow": 0.77}, "r²SCAN": {"a_b_c_A": [5.17, 4.946, 5.286], "angles_deg": [91.1, 92.2, 90.0]}, "PBEsol": {"a_b_c_A": [5.143, 4.932, 5.246], "angles_deg": [91.0, 91.8, 90.0]}, "LDA": {"a_b_c_A": [5.097, 4.896, 5.143]}, "gap_eV": {"r²SCAN+rVV10": 4.61, "r²SCAN": 4.68, "PBEsol": 4.01, "LDA": 3.9, "HSE06": 5.73}, "last_filled_and_first_empty_levels'_shifts_from_the_polar_phase_eV": {"HSE06": [-0.1, 0.1]}}, "non-polar orthorhombic (Pbcn)": {"search": "PET-MAD relaxed 17 starts, of which 17 kept this phase, and r²SCAN+rVV10 refined 1.", "r²SCAN+rVV10": {"a_b_c_A": [5.15, 4.936, 5.708], "volume_per_cation_site_A3": 36.27, "by_element": {"Sn": {"coordination": 5.9, "bond_A": 2.06, "bader_charge_e": 2.62}, "Hf": {"coordination": 5.8, "bond_A": 2.075, "bader_charge_e": 2.74}, "Zr": {"coordination": 5.8, "bond_A": 2.091, "bader_charge_e": 2.7}, "O": {"coordination": 2.9, "bond_A": 2.081, "bader_charge_e": -1.36}}, "mean_stress_in_the_plane_GPa": -2.4}, "r²SCAN": {"a_b_c_A": [5.17, 4.946, 5.741]}, "PBEsol": {"a_b_c_A": [5.143, 4.932, 5.716]}, "LDA": {"a_b_c_A": [5.097, 4.896, 5.625]}, "gap_eV": {"r²SCAN+rVV10": 4.85, "r²SCAN": 4.81, "PBEsol": 4.17, "LDA": 4.28, "HSE06": 5.97}, "last_filled_and_first_empty_levels'_shifts_from_the_polar_phase_eV": {"HSE06": [-0.4, 0.04]}}, "best-oriented polar": {"search": "PET-MAD relaxed 18 starts, of which 18 kept this phase, and r²SCAN+rVV10 refined 1.", "r²SCAN+rVV10": {"a_b_c_A": [5.15, 4.936, 5.274], "volume_per_cation_site_A3": 33.51, "by_element": {"Sn": {"coordination": 6.4, "bond_A": 2.11, "bader_charge_e": 2.6}, "Hf": {"coordination": 6.7, "bond_A": 2.131, "bader_charge_e": 2.73}, "Zr": {"coordination": 6.7, "bond_A": 2.144, "bader_charge_e": 2.69}, "O": {"coordination": 3.4, "bond_A": 2.134, "bader_charge_e": -1.35}}, "mean_stress_in_the_plane_GPa": -0.4}, "r²SCAN": {"a_b_c_A": [5.17, 4.946, 5.295]}, "PBEsol": {"a_b_c_A": [5.143, 4.932, 5.267]}, "LDA": {"a_b_c_A": [5.097, 4.896, 5.219]}, "gap_eV": {"r²SCAN+rVV10": 4.34, "r²SCAN": 4.33, "PBEsol": 3.66, "LDA": 3.72, "HSE06": 5.45}, "last_filled_and_first_empty_levels'_shifts_from_the_polar_phase_eV": {"HSE06": [-0.04, -0.13]}}}, "r²SCAN+rVV10_structure_of_the_polar_phase": {"cell_A": [[10.299, 0.0, 0.0], [0.0, 9.872, 0.0], [-0.004, -0.024, 10.26]], "fractional_positions": {"Sn": "0.0180 0.0078 0.0045; 0.2322 0.5077 0.2553", "Hf": "0.0167 0.0103 0.4989; 0.9829 0.2392 0.7493; 0.0156 0.5095 0.5012; 0.9832 0.7390 0.2503; 0.2673 0.2399 0.5004; 0.2663 0.7404 0.4996; 0.4839 0.2419 0.2511; 0.4837 0.2406 0.7499; 0.5161 0.5104 0.9999; 0.5169 0.5090 0.4996; 0.4835 0.7390 0.2488; 0.7337 0.0109 0.7501; 0.7666 0.2402 0.9983; 0.7664 0.2397 0.4999; 0.7659 0.7419 0.0008", "Zr": "0.9848 0.2409 0.2503; 0.0159 0.5105 0.9990; 0.9835 0.7428 0.7497; 0.2351 0.0090 0.2502; 0.2326 0.0104 0.7494; 0.2660 0.2425 0.9993; 0.2335 0.5094 0.7480; 0.2656 0.7392 0.9998; 0.5158 0.0105 0.9997; 0.5164 0.0092 0.4993; 0.4841 0.7406 0.7493; 0.7339 0.0094 0.2484; 0.7335 0.5088 0.2493; 0.7338 0.5088 0.7505; 0.7663 0.7407 0.4998", "O": "0.1296 0.1449 0.1237; 0.1204 0.1480 0.3758; 0.1298 0.1490 0.6244; 0.1168 0.1474 0.8751; 0.0655 0.4139 0.1849; 0.1852 0.4123 0.4371; 0.0625 0.4131 0.6835; 0.1856 0.4137 0.9328; 0.1310 0.6472 0.1266; 0.1206 0.6461 0.3744; 0.1302 0.6483 0.6234; 0.1188 0.6475 0.8744; 0.0635 0.9117 0.1865; 0.1864 0.9134 0.4358; 0.0627 0.9147 0.6814; 0.1842 0.9141 0.9346; 0.3815 0.1063 0.1261; 0.3700 0.1035 0.3755; 0.3808 0.1036 0.6250; 0.3691 0.1045 0.8745; 0.3140 0.3381 0.1861; 0.4353 0.3373 0.4337; 0.3140 0.3361 0.6832; 0.4360 0.3386 0.9317; 0.3814 0.6027 0.1243; 0.3683 0.6012 0.3721; 0.3806 0.6030 0.6221; 0.3697 0.6022 0.8742; 0.3154 0.8373 0.1841; 0.4359 0.8346 0.4332; 0.3128 0.8366 0.6828; 0.4340 0.8384 0.9330; 0.6314 0.1491 0.1248; 0.6198 0.1487 0.3750; 0.6310 0.1479 0.6253; 0.6194 0.1487 0.8743; 0.5639 0.4129 0.1828; 0.6852 0.4122 0.4342; 0.5630 0.4128 0.6826; 0.6854 0.4133 0.9350; 0.6302 0.6483 0.1249; 0.6179 0.6465 0.3747; 0.6307 0.6462 0.6247; 0.6186 0.6479 0.8764; 0.5637 0.9129 0.1842; 0.6863 0.9135 0.4336; 0.5639 0.9140 0.6843; 0.6853 0.9135 0.9331; 0.8819 0.1017 0.1209; 0.8699 0.1029 0.3744; 0.8803 0.1021 0.6236; 0.8681 0.1040 0.8732; 0.8153 0.3359 0.1817; 0.9346 0.3376 0.4348; 0.8134 0.3358 0.6831; 0.9346 0.3385 0.9313; 0.8802 0.6034 0.1251; 0.8705 0.6021 0.3755; 0.8810 0.6027 0.6254; 0.8681 0.6068 0.8759; 0.8140 0.8358 0.1842; 0.9371 0.8370 0.4329; 0.8132 0.8381 0.6838; 0.9347 0.8393 0.9359"}}, "notes_on_the_results": {"doubts": ["Of the Hf and Zr that could have eight bonds in the tetragonal cell, fewer keep them in r²SCAN (40%) and PBEsol (47%) than in r²SCAN+rVV10 (77%). So that cell has distorted there, and part of the difference between the functionals is one of structure."]}, "run_times": ["one phase's search with PET-MAD, and its r²SCAN+rVV10 relaxations in our DFT code, 10 runs (96 atoms): 169 to 606 s each on 8 vCPUs (AMD EPYC, Intel Xeon).", "tighter r²SCAN+rVV10 relaxations of the phases in our DFT code, 7 runs (96 atoms): 56 to 115 s each on 8 vCPUs (AMD EPYC 9755).", "one phase's r²SCAN+rVV10 relaxations in our DFT code as a clamped film, with starts and steps from PET-MAD, 6 runs (96 atoms): 155 to 690 s each on 8 vCPUs (AMD EPYC, AMD EPYC 9755, Intel Xeon).", "r²SCAN+rVV10 single points in our DFT code, with a search for lower electronic states and Bader charges (96 atoms): 2,223 s on 8 vCPUs (AMD EPYC 9755).", "the phases, bands and saddle relaxed again in r²SCAN, in our DFT code, with steps from PET-MAD (96 atoms): 2,590 s on 8 vCPUs (AMD EPYC 9755).", "tighter r²SCAN relaxations of the phases in our DFT code (96 atoms): 408 s on 8 vCPUs (AMD EPYC 9755).", "r²SCAN single points in our DFT code, with a search for lower electronic states (96 atoms): 985 s on 8 vCPUs (AMD EPYC 9755).", "the phases, bands and saddle relaxed again in PBEsol, in our DFT code, with steps from PET-MAD (96 atoms): 2,393 s on 8 vCPUs (AMD EPYC 9755).", "tighter PBEsol relaxations of the phases in our DFT code (96 atoms): 273 s on 8 vCPUs (AMD EPYC 9755).", "PBEsol single points in our DFT code, with a search for lower electronic states (96 atoms): 439 s on 8 vCPUs (AMD EPYC 9755).", "the phases, bands and saddle relaxed again in LDA, in our DFT code, with steps from PET-MAD (96 atoms): 1,814 s on 8 vCPUs (AMD EPYC 9755).", "tighter LDA relaxations of the phases in our DFT code (96 atoms): 248 s on 8 vCPUs (AMD EPYC 9755).", "LDA single points in our DFT code, with a search for lower electronic states (96 atoms): 227 s on 8 vCPUs (AMD EPYC 9755).", "HSE06 single points in our DFT code, with a search for lower electronic states (96 atoms): 82 s on one H100."]}